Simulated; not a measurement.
{"formula": "Ti12ZnGa3", "space_group": "P4/mmm", "property": "altermagnetism and spin splitting", "method": {"name": "r²SCAN", "program": "dft", "known_error": "Its classing of a given order agreed with a second analysis for all 137 antiferromagnets in our tests, so it is as sure as the calculated order and structure."}, "caution": "The crystal's structure or ground state is in some doubt; see the notes after the results.", "structure": {"cell": {"a": 4.027, "c": 15.956}, "sites": [["Ti", "1a", 0, 0, 0], ["Ti", "1b", 0, 0, 0.5], ["Ti", "2g", 0, 0, 0.2494], ["Ti", "4i", 0, 0.5, 0.1252], ["Ti", "4i", 0, 0.5, 0.375], ["Zn", "1c", 0.5, 0.5, 0], ["Ga", "1d", 0.5, 0.5, 0.5], ["Ga", "2h", 0.5, 0.5, 0.2493]], "relaxed_in": "r²SCAN", "starting_structure": "a calculated one from the Alexandria database"}, "values": {"is_altermagnet": false, "largest_spin_moment_within_a_sphere_μB": 0.57, "best_other_order_less_best_altermagnet_meV_per_magnetic_atom": -8.4}, "ground_state": {"method": "r²SCAN", "program": "dft", "energy_above_hull_meV_per_atom": 10, "magnetic_order": "antiferromagnetic"}, "notes_on_the_results": {"notes": ["In the calculated order, spins are opposed in all of the Ti4–Ti4 pairs at 2.85 Å and in all of the Ti5–Ti5 pairs at 2.85 Å. An element's sites are numbered as they come in the structure. The real crystal's pattern can be another.", "It isn't an altermagnet, since an inversion takes one spin's atoms to the other's, which makes the two spins' bands the same at every k-point. Of the orders that were searched, the best altermagnet lies 8.4 meV per magnetic atom higher. That compares the best order of each sort on the structure and k-points of the search's rougher runs, and so leaves out what each gains by relaxing.", "The remaining notes are on the crystal's structure and ground state.", "DFT often gives a metal weak moments that the real one lacks, so this one's may not be real."]}}